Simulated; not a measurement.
{"formula": "Ba3V4(PO4)6", "space_group": "P2_1", "property": "relaxed structure and formation energy", "method": {"name": "r²SCAN+U (U = 1 eV on V)", "program": "dft", "known_error": "On oxides and halides with a U in our tests, it missed measured formation enthalpies by 0.03 eV per atom and volumes by 1% on average. Its competing phases and elements may have used any of our builds. Put on one zero, their energies agreed within 0.13 meV per atom in nine of ten, but about one magnetic run in fifty ended in another state."}, "notes": ["The hull is built from a list of measured and predicted phases of these elements, in the same method. Most of those were relaxed by a learned potential and then loosely by DFT, which in a few left the potential's cell as it was.", "The energies of the metals with a U, and of O₂, F₂ and Cl₂, each have a shift that is fitted to measured formation enthalpies.", "A label such as Ba1 counts that element's sites, in the structure's order.", "The formation energy is relative to bcc Ba, V's fitted energy, black P (measured enthalpies usually start from red P or else from white P, which lies higher) and O₂'s fitted energy.", "Our list of phases has no other structure of this formula, so none was compared.", "The relaxed crystal is itself among the listed phases, one from the Materials Project.", "In our tests on oxides, the gap in r²SCAN with a U missed measured ones by 0.5 eV on average, and was about as often too wide as too narrow.", "r²SCAN+U can choose the wrong magnetic order, or give one to a crystal that really has none."], "caution": "Some of these results are doubtful; see the notes after them.", "values": {"formation_energy_eV_per_atom": -2.819, "energy_above_hull_meV_per_atom": 0, "band_gap_eV": 1.43, "gap_is_direct": true, "least_direct_gap_eV": 1.43, "density_g_per_cm3": 4.03, "volume_Å3_per_atom": 13.22, "magnetic_order": "ferromagnetic", "kind_of_order_is_decided_in_this_method": false, "net_moment_μB_per_formula_unit": 8.0, "dimensions_of_bonding": 3, "is_polar": true, "nearest_neighbours_Å": {"P–O": 1.51, "V–O": 1.93, "Ba–O": 2.69}, "neighbours": {"Ba1": "13 O at 2.84 to 3.40 Å [1 more O at 3.54 Å]", "Ba2": "9 O at 2.72 to 3.20 Å [2 more O at 3.38 to 3.47 Å]", "Ba3": "15 O at 2.69 to 3.64 Å", "V1, V2 and V3": "6 O at 1.93 to 2.13 Å [VO₆ octahedron, uneven bonds, angles 80 to 98°]", "V4": "6 O at 1.98 to 2.01 Å [VO₆ octahedron, angles 81 to 95°]", "P1, P2, P3, P4, P5 and P6": "4 O at 1.51 to 1.57 Å", "O1, O3, O6, O7, O10, O18, O19 and O21": "1 P at 1.52 to 1.53 Å, 1 V at 1.94 to 2.05 Å (P–O–V 142 to 171°) and 1 Ba at 2.78 to 3.07 Å", "O2, O4, O11, O13, O15, O16, O22 and O23": "1 P at 1.52 to 1.57 Å, 1 V at 1.99 to 2.13 Å (P–O–V 138 to 165°) and 2 Ba at 2.88 to 3.20 Å", "O5, O8 and O12": "1 P at 1.51 to 1.53 Å, 1 V at 1.93 to 2.06 Å (P–O–V 126 to 136°) and 1 Ba at 3.25 to 3.40 Å", "O9": "1 P at 1.53 Å, 1 V at 1.96 Å (P–O–V 159°) and 2 Ba at 3.05 and 3.35 Å", "O14, O17 and O24": "1 P at 1.52 to 1.55 Å, 1 V at 1.98 to 2.00 Å (P–O–V 128 to 148°) and 1 Ba at 2.69 to 2.73 Å", "O20": "1 P at 1.54 Å, 1 V at 2.09 Å (P–O–V 123°) and 2 Ba at 2.80 and 3.51 Å"}, "shortest_distances_of_other_pairs_Å": {"Ba–P": 3.31, "Ba–V": 3.59}, "lowest_mixture_of_other_formulas": [{"formula": "Ba2P2O7", "space_group": "Pnma", "share_of_atoms": 0.446, "formation_energy_eV_per_atom": -3.112, "structure_is_from": "the Materials Project"}, {"formula": "VPO4", "space_group": "Cmcm", "share_of_atoms": 0.324, "formation_energy_eV_per_atom": -2.574, "structure_is_from": "the Materials Project"}, {"formula": "V4O3(PO4)2", "space_group": "P-1", "share_of_atoms": 0.23, "formation_energy_eV_per_atom": -2.559, "structure_is_from": "our own calculations"}], "energy_above_that_mixture_meV_per_atom": -9}, "structure": {"cell": {"a": 9.888, "b": 9.925, "c": 9.967, "beta": 90.09}, "sites": [["Ba", "2a", 0.0717, 0, 0.1962], ["Ba", "2a", 0.2925, 0.2418, 0.9542], ["Ba", "2a", 0.4303, 0.8676, 0.6648], ["V", "2a", 0.0808, 0.8507, 0.8328], ["V", "2a", 0.1467, 0.2964, 0.5995], ["V", "2a", 0.3564, 0.5929, 0.1041], ["V", "2a", 0.4092, 0.0261, 0.3363], ["P", "2a", 0.0392, 0.6622, 0.1162], ["P", "2a", 0.1256, 0.9824, 0.5234], ["P", "2a", 0.2312, 0.3144, 0.2912], ["P", "2a", 0.2763, 0.5676, 0.7897], ["P", "2a", 0.3698, 0.9042, 0.0202], ["P", "2a", 0.4576, 0.2141, 0.6274], ["O", "2a", 0.0131, 0.5109, 0.0996], ["O", "2a", -0.0043, 0.7263, 0.9803], ["O", "2a", 0.0113, 0.9023, 0.4571], ["O", "2a", 0.0481, 0.2342, 0.7791], ["O", "2a", 0.0917, 0.1323, 0.5104], ["O", "2a", 0.0808, 0.2932, 0.261], ["O", "2a", 0.1597, 0.9421, 0.6673], ["O", "2a", 0.1892, 0.6889, 0.1443], ["O", "2a", 0.1991, 0.7011, 0.7803], ["O", "2a", 0.1978, 0.4609, 0.7124], ["O", "2a", 0.23, 0.9257, 0.9541], ["O", "2a", 0.2575, 0.3554, 0.4353], ["O", "2a", 0.2521, 0.9523, 0.4367], ["O", "2a", 0.2827, 0.5152, 0.9361], ["O", "2a", 0.3012, 0.411, 0.1922], ["O", "2a", 0.2984, 0.1757, 0.2563], ["O", "2a", 0.3112, 0.2137, 0.6827], ["O", "2a", 0.3515, 0.9353, 0.1686], ["O", "2a", 0.4188, 0.5958, 0.7378], ["O", "2a", 0.4282, 0.7622, 0.0009], ["O", "2a", 0.4558, 0.6429, 0.2668], ["O", "2a", 0.463, 1.0061, 0.9491], ["O", "2a", 0.4662, 0.1317, 0.4986], ["O", "2a", 0.4969, 0.8575, 0.4032]], "relaxed_in": "r²SCAN+U (U = 1 eV on V)", "before_relaxation": {"source": "a calculated one from the Materials Project", "space_group": "P2_1", "cell": {"a": 10.051, "b": 10.082, "c": 10.077, "beta": 90.17}, "sites": [["Ba", "2a", 0.0643, 0, 0.1963], ["Ba", "2a", 0.2965, 0.2364, 0.9484], ["Ba", "2a", 0.4266, 0.86, 0.6655], ["V", "2a", 0.0855, 0.8502, 0.8349], ["V", "2a", 0.1454, 0.2901, 0.5974], ["V", "2a", 0.3504, 0.5851, 0.1071], ["V", "2a", 0.4129, 0.0223, 0.3353], ["P", "2a", 0.0388, 0.6636, 0.1214], ["P", "2a", 0.1264, 0.976, 0.5224], ["P", "2a", 0.2288, 0.3081, 0.2886], ["P", "2a", 0.2728, 0.5611, 0.7898], ["P", "2a", 0.3735, 0.8986, 0.0214], ["P", "2a", 0.4606, 0.2075, 0.625], ["O", "2a", 0.0012, 0.518, 0.0936], ["O", "2a", 0.0098, 0.7412, 0.9897], ["O", "2a", 0.0208, 0.8918, 0.4494], ["O", "2a", 0.0547, 0.2324, 0.7777], ["O", "2a", 0.0832, 0.1224, 0.5139], ["O", "2a", 0.0827, 0.2803, 0.2496], ["O", "2a", 0.1549, 0.9318, 0.6669], ["O", "2a", 0.1857, 0.6798, 0.1627], ["O", "2a", 0.1946, 0.6913, 0.7743], ["O", "2a", 0.2013, 0.4527, 0.7094], ["O", "2a", 0.2416, 0.9224, 0.9434], ["O", "2a", 0.2454, 0.3516, 0.4332], ["O", "2a", 0.2585, 0.9539, 0.4448], ["O", "2a", 0.2699, 0.5107, 0.9369], ["O", "2a", 0.2994, 0.4057, 0.193], ["O", "2a", 0.3033, 0.1738, 0.2594], ["O", "2a", 0.3141, 0.2024, 0.6755], ["O", "2a", 0.3445, 0.9357, 0.1662], ["O", "2a", 0.4172, 0.5888, 0.7465], ["O", "2a", 0.4265, 0.7545, 0.0106], ["O", "2a", 0.4566, 0.635, 0.2682], ["O", "2a", 0.4746, 0.9929, 0.9541], ["O", "2a", 0.4779, 0.1317, 0.4934], ["O", "2a", 0.4972, 0.8522, 0.4011]]}}, "notes_on_the_results": {"notes": ["DFT reaches this structure both by itself and after a learned potential has taken the relaxation's first steps. No distortion of lower symmetry was looked for, except any that an order of spins or orbitals brings, so the crystal may be unstable against one.", "Another state ties with parallel spins, which are shown by convention.", "The lowest orders that were compared lie within 1 meV per magnetic atom of each other, so in this method the crystal would order only below about 10 K, if at all, unless other pairs of spins couple more strongly.", "Through its 13 O, Ba1 shares faces with 1 Ba, 3 V and 1 P, edges with 1 V and 5 P, and corners with 5 Ba and 2 V. Through its 9 O, Ba2 shares faces with 3 Ba, edges with 3 V and 3 P, and corners with 1 Ba, 3 V and 3 P. Through its 15 O, Ba3 shares faces with 2 Ba, 4 V and 3 P, edges with 3 P, and corners with 6 Ba and 3 V. Through its 6 O, each V shares faces with 1 to 3 Ba, edges with 0 to 2 Ba, and corners with 1 to 3 Ba and 6 P. Through its 4 O, each P shares a face with 0 to 1 Ba, edges with 1 to 3 Ba, and corners with 0 to 1 Ba and 4 V.", "The magnetic order is undecided, since the lowest states are too close to rank with confidence.", "The gap depends on the order: in r²SCAN+U and on the same k-points, another state, with opposed spins and no net moment, has a gap that is 0.10 eV wider.", "Occupations of the d shells' natural orbitals, out of 1 for each spin, with U = 1 eV on V: V1, majority 0.99 × 2, 0.24, 0.19, 0.14 and minority 0.20, 0.18, 0.10, 0.07, 0.06; V2, majority 0.99 × 2, 0.24, 0.19, 0.14 and minority 0.20, 0.17, 0.10, 0.07, 0.06; V3, majority 0.99 × 2, 0.24, 0.19, 0.14 and minority 0.20, 0.17, 0.10, 0.07, 0.06; V4, majority 0.99 × 2, 0.22, 0.21, 0.14 and minority 0.20, 0.19, 0.10, 0.07 × 2.", "The electrons with a U may settle in several states, and this is the lowest that a search found in this cell.", "The band gap is direct, at the zone-boundary point k = (0, 0, 0.5). Both edges of the gap belong to the majority spin. The valence bands are as high at the zone-boundary point k = (0.5, 0, −0.5), to within 0.01 eV. Here k is in the reciprocal axes of the conventional cell."]}, "run_times": {"relaxation_and_ground_state": ["The learned potential PET-OMat, first guess at the structure, which DFT may not use (74 atoms): 25 s on 4 vCPUs (Intel Xeon).", "r²SCAN+U single point, 63 runs: from 17 s (74 atoms, 8 k-points, light settings) to 5.2 min (74 atoms, 48 k-points, spin-polarised) on 16 vCPUs, summing to 63 min.", "r²SCAN+U search for the lowest filling of the orbitals, 2 runs (74 atoms, 2 k-points, spin-polarised, light settings): 7.0 to 8.3 min each on 16 vCPUs (AMD EPYC).", "r²SCAN+U search for the lowest filling of the orbitals (74 atoms, 2 k-points, spin-polarised, light settings): 3.1 min on 4 vCPUs (AMD EPYC).", "r²SCAN+U relaxation, 2 runs (74 atoms, spin-polarised): 2.4 min (8 k-points, 12 steps) and 5.5 min (12 k-points, 18 steps) on 16 vCPUs (AMD EPYC).", "r²SCAN+U single point with band energies, 2 runs (74 atoms, 48 k-points, spin-polarised): 3.4 min (bands at 36 k-points) and 4.8 min (bands at 56 k-points) on 16 vCPUs (AMD EPYC).", "Together these used 25 vCPU-hours."]}}